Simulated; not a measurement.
{"formula": "C12H9I2N3Pb", "space_group": "Cc", "property": "surface energy and band edges", "of": {"face": "(1 0 0)", "terminations": ["half a plane of I, with H at 0.33 Å beneath it as cut", "half a plane of I, with H at 0.48 Å beneath it as cut"]}, "method": {"name": "r²SCAN+rVV10 on a slab", "program": "dft"}, "notes": ["The cut leaves half of one plane on each side, and a face that ends in a whole plane can have very different values.", "The cut breaks only long contacts, 3.8 H–I (2.78 to 3.06 Å) per nm², for the two new faces together.", "The slab's two sides differ, so its energy and stress are their means, and any pair of numbers is in the order of the terminations.", "The slab is bare and stoichiometric. A learned potential (PET-OMat) chose its cut.", "The values leave out spin–orbit coupling."], "caution": "Some of these results are doubtful; see the notes after them.", "values": {"mean_surface_energy_J_per_m2": null, "ionisation_energy_eV": null, "electron_affinity_eV": null}, "structure": {"cell": {"a": 9.89, "b": 19.403, "c": 8.159, "beta": 115.74}, "sites": [["Pb", "4a", 0.0049, 0.0427, 0.0054], ["C", "4a", 0.0188, 0.3407, 0.0823], ["C", "4a", 0.0345, 0.7869, 0.5939], ["C", "4a", 0.057, 0.277, 0.1857], ["C", "4a", 0.1179, 0.2752, 0.3765], ["C", "4a", 0.1369, 0.1529, 0.3661], ["C", "4a", 0.1574, 0.2132, 0.4671], ["C", "4a", 0.339, 0.2935, 0.0269], ["C", "4a", 0.365, 0.353, 0.1338], ["C", "4a", 0.3749, 0.2303, 0.1101], ["C", "4a", 0.4371, 0.2258, 0.302], ["C", "4a", 0.4656, 0.289, 0.3989], ["C", "4a", 0.4669, 0.1624, 0.3953], ["N", "4a", 0.0326, 0.4014, 0.1683], ["N", "4a", 0.0765, 0.1529, 0.1861], ["N", "4a", 0.4277, 0.3506, 0.3138], ["H", "4a", 0.0097, 0.4456, 0.0964], ["H", "4a", 0.0824, 0.4064, 0.3048], ["H", "4a", 0.1355, 0.3224, 0.4546], ["H", "4a", 0.171, 0.1033, 0.4335], ["H", "4a", 0.2046, 0.2101, 0.6141], ["H", "4a", 0.2898, 0.2991, 0.8803], ["H", "4a", 0.3328, 0.4034, 0.0711], ["H", "4a", 0.3541, 0.1831, 0.0313], ["H", "4a", 0.4425, 0.115, 0.3171], ["I", "4a", 0.2585, 0.0444, 0.862], ["I", "4a", 0.2531, 0.4469, 0.6624]], "relaxed_in": "r²SCAN+rVV10", "starting_structure": "a measured one from the Crystallography Open Database", "slab": {"atoms": 270, "thickness_A": 22.3, "surface_cell": {"a": 8.16, "b": 19.4, "gamma": 90.0}}}, "ground_state": {"method": "r²SCAN+rVV10", "program": "dft", "energy_above_hull_meV_per_atom": 147, "magnetic_order": "none"}, "notes_on_the_results": {"notes": ["As cut, the slab has an electric field inside, from a polar cut or from charge that passes between its sides, and it wasn't relaxed. Another termination of this face needn't have one. Such a field tilts a slab's levels, and makes its energy depend on its thickness. So its figures are unreliable, and none is given as a value.", "The remaining notes are on the crystal's structure and ground state.", "Spin–orbit coupling narrows the gap in r²SCAN+rVV10 little, if at all. In our tests on such compounds of Pb, Bi or Po, that gap was typically 20 to 30% narrower than HSE06's, which may itself be too wide."], "on_the_method": {"known_error": "None applies, since it gives no value."}}, "run_times": {"this_property": ["The learned potential PET-OMat, first guess at the structure, which DFT may not use (54 atoms): 23 s on 4 vCPUs (Intel Xeon).", "The learned potential PET-OMat, screening and relaxations of candidate slabs, 8 runs: from 7 s (at most 128 atoms) to 20 min (at most 200 atoms, 7 faces) on 16 vCPUs, summing to 49 min.", "r²SCAN+rVV10 single point, 20 runs: from 8 s (54 atoms, 20 k-points) to 13 min (270 atoms, 21 k-points, cell with vacuum) on 16 vCPUs, summing to 49 min.", "r²SCAN+rVV10 relaxation in a fixed cell, 5 runs (4 k-points, cell with vacuum): from 49 s (108 atoms, 15 steps) to 10 min (270 atoms, 10 steps) on 16 vCPUs, summing to 30 min.", "r²SCAN+rVV10 single point with band energies, 3 runs: from 22 s (54 atoms, 20 k-points, bands at 1 k-point) to 9.1 min (270 atoms, 4 k-points, bands at 14 k-points, cell with vacuum) on 16 vCPUs (Intel Xeon), summing to 15 min.", "HSE06 single point with band energies (54 atoms, 20 k-points, bands at 2 k-points): 2.0 min on 32 vCPUs (Intel Xeon).", "HSE06 single point (162 atoms, 1 k-point, cell with vacuum): 2.0 min on 16 vCPUs (Intel Xeon).", "Together these used 39 vCPU-hours.", "These runs were for 8 cuts of its faces together."]}}